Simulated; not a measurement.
{"formula": "Y2V4Ga3C3", "space_group": "C2/c", "property": "plasma frequency and Fermi velocity", "method": {"name": "r²SCAN", "program": "The DFT code and BoltzTraP2 26.3.1", "known_error": "In our tests on 28 metals, its plasma frequencies missed the measured ones by 13% in the median and were mostly too high, most of all in the magnets Fe and FeSn, at 1.7 and 2.6 times the measured."}, "notes": ["BoltzTraP2 interpolated the bands from 4016 irreducible k-points. The sums over the Fermi surface are at 300 K, without spin–orbit coupling. The plasma frequency is Drude's, unscreened. All electrons are taken to have one mean free path λ, which isn't calculated. Correlations that make electrons heavier are left out.", "These are the figures of the magnetic order that is given, and can change much with that order."], "caution": "The crystal's structure or ground state is in some doubt; see the notes after the results.", "values": {"plasma_frequency_eV": 1.9, "rms_fermi_velocity_1e5_m_per_s": 1.78, "resistivity_times_mean_free_path_1e-16_ohm_m2": 26.7, "lowest_plasma_frequency_eV": 1.65, "highest_plasma_frequency_eV": 2.23, "resistivity_times_mean_free_path_along_best_axis_1e-16_ohm_m2": 20.5, "resistivity_times_mean_free_path_along_worst_axis_1e-16_ohm_m2": 34.0, "spin_polarisation_of_current_percent": 2}, "structure": {"cell": {"a": 9.345, "b": 5.381, "c": 13.649, "beta": 103.28}, "sites": [["Y", "8f", 0.0387, 0.0789, 0.8808], ["V", "8f", 0.1089, 0.4029, 0.0732], ["V", "8f", 0.2322, 0.4243, 0.4268], ["Ga", "4e", 0, 0.4262, 0.25], ["Ga", "8f", 0.2471, 0.1618, 0.252], ["C", "4c", 0.25, 0.25, 0], ["C", "8f", 0.0894, 0.2687, 0.5]], "relaxed_in": "r²SCAN", "starting_structure": "a calculated one from the Open Quantum Materials Database"}, "ground_state": {"method": "r²SCAN", "program": "dft", "energy_above_hull_meV_per_atom": 53, "magnetic_order": "ferromagnetic", "kind_of_order_is_decided_in_this_method": false}, "notes_on_the_results": {"notes": ["The plasma frequency is 2.23 eV at 12° from a, 1.77 along b and 1.65 at 12° from the normal to the ab plane, with a root mean square of 1.90.", "The resistivity times λ is 20.5 × 10⁻¹⁶ Ω m² at 16° from a, 29.5 along b and 34.0 at 16° from the normal to the ab plane, with a harmonic mean of 26.7.", "The mean plasma frequency is 1.36 eV for the majority spin and 1.33 eV for the minority spin, which add in squares. In these sums the two spins have 0.33 and 0.28 states per eV and atom, with root-mean-square velocities of 1.73 and 1.84 × 10⁵ m/s. With one relaxation time, the current's spin polarisation is 2%, in favour of the majority spin.", "The remaining notes are on the crystal's structure and ground state.", "The magnetic order is undecided, since the lowest states are too close to rank with confidence. DFT often gives a metal weak moments that the real one lacks, so this one's may not be real."]}, "run_times": {"this_property": ["r²SCAN single point with band energies, 18 runs (24 atoms, 288 k-points, spin-polarised): from 88 s (bands at 453 k-points) to 6.4 min (bands at 502 k-points) on 16 vCPUs, summing to 63 min.", "BoltzTraP2, band interpolation and Boltzmann transport, 4 runs (24 atoms): from 5 s (20 bands, 70 irreducible k-points) to 17 s (21 bands, 1,357 irreducible k-points) on 4 vCPUs (AMD EPYC), summing to 35 s.", "BoltzTraP2, band interpolation and Boltzmann transport (24 atoms, 21 bands, 4,016 irreducible k-points): 47 s on 32 vCPUs (AMD EPYC).", "Together these used 17 vCPU-hours."]}}